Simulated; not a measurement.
{"series": "SiHBr3* → SiBr3* + H*, on the clean faces of conductors", "what_changes": "the face", "about": "These values are gathered from the members' own records, and the series may have further members that aren't given here. A pair of members is compared in the methods that have both. The methods disagree on it if two put it in opposite orders, each by more than any stated margin, and it's otherwise too close to tell if one is within that margin. Signs are counted likewise. A percentage is null where the mean size is within the margin. Agreement between methods doesn't show that they're right.", "quantities": [{"quantity": "the reaction's energy, in eV", "methods_and_checks": ["Plane-wave PAW DFT. rev-vdW-DF2 made the structures and vibrations, from starts that learned potentials proposed, and r²SCAN+rVV10, optB88-vdW and RPBE are single points on those structures. optB88-vdW is close kin to rev-vdW-DF2, so their agreement shows little, and RPBE has no dispersion, so it binds large fragments too weakly. A star marks what is adsorbed. Each fragment is alone in its cell on a clean face, where a film that grows is crowded and rough. Energies are electronic, with no zero-point energy unless they say so. Against 9 binding energies of H, O and small molecules on Ru, Rh and Ir, derived from measurements, the mean absolute error was 0.33 eV (29% of the mean size) in rev-vdW-DF2, 0.49 (43%) in r²SCAN+rVV10, 0.33 (29%) in optB88-vdW and 0.29 (25%) in RPBE. In rev-vdW-DF2, all of them were too strong. RPBE's error is mostly that of NH₃ and two alkanes, which it binds too weakly or not at all. In rev-vdW-DF2, 7 differences between them of over 0.2 eV (0.61 on average) were 25% off, and 100% had the right sign. So rev-vdW-DF2 missed our pass mark (0.2 eV and 25%, with differences under 50% off and 85% right in sign). Trends between faces are barely tested. No measured case had a halogen, a precursor or a large ligand, or was on Mo or a compound."], "members": [{"member": "C49-TiSi₂(021)", "note": "SiHBr3* is taken as it lands from the gas, with no full bond from its Si to the slab. A form with one may be much lower, and may be the one in which it lands on another face.", "rev-vdW-DF2": -0.93, "r²SCAN+rVV10": -1.07, "optB88-vdW": -0.86, "RPBE": -0.52}, {"member": "C54-TiSi₂(111)", "note": "SiHBr3* is taken as it lands from the gas, with no full bond from its Si to the slab. A form with one may be much lower, and may be the one in which it lands on another face.", "rev-vdW-DF2": -0.88, "r²SCAN+rVV10": -0.8, "optB88-vdW": -0.76, "RPBE": -0.46}, {"member": "C54-TiSi₂(131)", "note": "SiHBr3* is taken as it lands from the gas, with no full bond from its Si to the slab. A form with one may be much lower, and may be the one in which it lands on another face.", "rev-vdW-DF2": -1.45, "r²SCAN+rVV10": -1.38, "optB88-vdW": -1.37, "RPBE": -1.18}, {"member": "HfSi(210)", "rev-vdW-DF2": -0.41, "r²SCAN+rVV10": -0.35, "optB88-vdW": -0.44, "RPBE": -0.4}, {"member": "Mo(110)", "note": "SiHBr3* is taken as it lands from the gas, with no full bond from its Si to the slab. A form with one may be much lower, and may be the one in which it lands on another face.", "rev-vdW-DF2": -1.36, "r²SCAN+rVV10": -1.34, "optB88-vdW": -1.33, "RPBE": -1.12}, {"member": "Mo₃Si(110)", "note": "SiHBr3* is taken as it lands from the gas, with no full bond from its Si to the slab. A form with one may be much lower, and may be the one in which it lands on another face.", "rev-vdW-DF2": -1.19, "r²SCAN+rVV10": -1.09, "optB88-vdW": -1.09, "RPBE": -0.93}, {"member": "Mo₅Si₃(110)", "note": "SiHBr3* is taken as it lands from the gas, with no full bond from its Si to the slab. A form with one may be much lower, and may be the one in which it lands on another face.", "rev-vdW-DF2": -1.39, "r²SCAN+rVV10": -1.22, "optB88-vdW": -1.25, "RPBE": -0.57}, {"member": "NbSi₂(10-12)", "note": "SiHBr3* is taken as it lands from the gas, with no full bond from its Si to the slab. A form with one may be much lower, and may be the one in which it lands on another face.", "rev-vdW-DF2": -1.16, "r²SCAN+rVV10": -1.13, "optB88-vdW": -1.03, "RPBE": -0.81}, {"member": "TaSi₂(10-12)", "note": "SiHBr3* is taken as it lands from the gas, with no full bond from its Si to the slab. A form with one may be much lower, and may be the one in which it lands on another face.", "rev-vdW-DF2": -1.01, "r²SCAN+rVV10": -1.0, "optB88-vdW": -0.85, "RPBE": -0.59}, {"member": "TiSi(210)", "rev-vdW-DF2": -0.4, "r²SCAN+rVV10": -0.35, "optB88-vdW": -0.43, "RPBE": -0.38}, {"member": "W(110)", "note": "SiHBr3* is taken as it lands from the gas, with no full bond from its Si to the slab. A form with one may be much lower, and may be the one in which it lands on another face.", "rev-vdW-DF2": -2.16, "r²SCAN+rVV10": -2.35, "optB88-vdW": -2.08, "RPBE": -2.28}, {"member": "ZrSi₂(021)", "note": "SiHBr3* is taken as it lands from the gas, with no full bond from its Si to the slab. A form with one may be much lower, and may be the one in which it lands on another face.", "rev-vdW-DF2": -1.35, "r²SCAN+rVV10": -1.5, "optB88-vdW": -1.27, "RPBE": -1.0}, {"member": "hexagonal MoSi₂(10-11)", "note": "SiHBr3* is taken as it lands from the gas, with no full bond from its Si to the slab. A form with one may be much lower, and may be the one in which it lands on another face. SiBr3* moves an atom of the slab by 1.1 Å, so it doesn't simply lie on the face as that was cut.", "rev-vdW-DF2": -0.82, "r²SCAN+rVV10": -0.96, "optB88-vdW": -0.73, "RPBE": -0.28}, {"member": "tetragonal MoSi₂(110)", "rev-vdW-DF2": -0.02, "r²SCAN+rVV10": 0.04, "optB88-vdW": 0.05, "RPBE": -0.11}, {"member": "tetragonal MoSi₂(112)", "note": "SiHBr3* is taken as it lands from the gas, with no full bond from its Si to the slab. A form with one may be much lower, and may be the one in which it lands on another face.", "rev-vdW-DF2": -1.3, "r²SCAN+rVV10": -1.43, "optB88-vdW": -1.29, "RPBE": -1.25}, {"member": "tetragonal WSi₂(112)", "note": "SiHBr3* is taken as it lands from the gas, with no full bond from its Si to the slab. A form with one may be much lower, and may be the one in which it lands on another face.", "rev-vdW-DF2": -1.38, "r²SCAN+rVV10": -1.54, "optB88-vdW": -1.36, "RPBE": -1.34}]}, {"quantity": "the barrier, as the rise from the reactants to the highest of them, the top and the products, in eV"}]}